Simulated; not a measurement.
{"formula": "TaNbSe4", "space_group": "P-6m2", "property": "band gap", "method": {"name": "HSE06, without phonons or spin–orbit coupling", "program": "dft", "known_error": "In our one test on a magnet of a 4d or 5d metal HSE06's gap was about 2 eV wider than the measured one, and in 44 magnetic insulators of 3d metals it missed by 0.7 eV on average."}, "notes": ["Whether the gap is direct is judged in the zone of the magnetic cell, which is 4 times as large as the crystal's primitive cell and folds its bands.", "HSE06 with spin–orbit coupling isn't set up here for magnets.", "Spin–orbit coupling, which is left out, may change this gap.", "An atomic sphere holds only a third to three quarters of a 4d or 5d ion's spin.", "The remaining notes are on the crystal's structure and ground state.", "r²SCAN+rVV10 can choose the wrong magnetic order, or give one to a crystal that really has none."], "caution": "Some of these results are doubtful; see the notes after them.", "structure": {"cell": {"a": 3.461, "c": 12.892}, "sites": [["Ta", "1a", 0, 0, 0], ["Nb", "1b", 0, 0, 0.5], ["Se", "2h", "1/3", "2/3", 0.129], ["Se", "2i", "2/3", "1/3", 0.3704]], "relaxed_in": "r²SCAN+rVV10", "starting_structure": "a guess, made by putting other elements into another crystal's structure, and relaxing or resizing it with learned potentials"}, "values": {"band_gap_eV": 0.43, "gap_type": "indirect", "least_direct_gap_eV": 0.51, "band_gap_with_spin_orbit_eV": null, "sizes_of_the_largest_moments_within_atomic_spheres_μB": {"Nb": 0.58, "Ta": 0.45}}, "ground_state": {"method": "r²SCAN+rVV10", "program": "dft", "energy_above_hull_meV_per_atom": 0, "band_gap_eV": 0.1, "band_gap_with_spin_orbit_eV": 0.0, "magnetic_order": "antiferromagnetic"}, "notes_on_the_results": {"notes": ["HSE06 can hold up moments and open a false gap in a compound of a 4d or 5d metal that is really a metal, as many ruthenates and molybdates are.", "The remaining notes are on the crystal's structure and ground state.", "In its magnetic order, a distortion shifts atoms by up to 0.01 Å, which is averaged out in the structure that is given.", "Calculated moments can open a gap as narrow as this crystal's in one that is really a metal, as r²SCAN's do in TaSe₂, though a real gap may also be wider."]}, "run_times": {"this_property": ["HSE06 single point with band energies, 2 runs (24 atoms, 18 k-points, spin-polarised): 3.1 min (bands at 7 k-points) and 4.1 min (bands at 12 k-points) on 32 vCPUs (AMD EPYC).", "PBEsol+U single point (24 atoms, 6 k-points, spin-polarised): 19 s on 4 vCPUs (AMD EPYC).", "HSE06 single point (24 atoms, 18 k-points, spin-polarised): 25 min on 16 vCPUs (AMD EPYC).", "Together these used 10 vCPU-hours."]}}